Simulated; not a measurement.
{"what": "Modifying a surface, as before an etch: OH replaced by Cl, on a rearranged form of hydroxylated tetragonal SrTiO₃(001), SrO-ended, with OH that bridge two Sr and lattice OH", "coverage": "2 exchanges in the cell, which is 1.7 per nm², or 1/2 for each (1×1) cell of the unreconstructed face (a tetragonal cell, with twice the cubic one's area)", "series": "The coverage changes, through 1, 2, 4, 6 and 8 in the cell.", "method": "Plane-wave PAW DFT in our DFT code, with a smooth cutoff centred on 570 eV, a Γ-centred 2×2 mesh, a dipole correction, and Gaussian smearing of 0.02 eV, extrapolated to zero. Slabs and gases were relaxed in r²SCAN+rVV10. RPBE, rev-vdW-DF2 and HSE06 are single points on the r²SCAN+rVV10 structures and lattice, and of those only rev-vdW-DF2 has dispersion. The cell keeps the untreated lattice, so a modified layer can be strained. Energies have no zero-point, thermal or spin–orbit terms, and none is a barrier. Each slab's energy had a search for lower electronic states, spin-polarised ones included (a lighter one in HSE06). Each gas is the lowest of a few shapes, in each functional's own lowest spin, which needn't be the measured ground state.", "starting_surface": "Sr₂₄Ti₁₆H₁₆O₆₄, over 121.1 Å². The slab was cut from the bulk crystal, with 5 planes, of which the lowest 2 are held. Water was split on it, at places that were sought with the learned potential PET-MAD and ranked in r²SCAN+rVV10. Its back has the same ending, which is held too. This slab is the plain cut of the crystal's low-temperature form, and leaves out any reconstruction of the real face. Its octahedra have turned to tilt mainly about an axis in the plane, unlike the bare slab's. Its indices are the cubic cell's. All that, and any count in its name, describes the surface as it was first made. A further search with nothing added, on learned potentials and then in DFT, found a rearranged form, which is the start here. Its energy against the first, in eV a cell, is -0.54 in r²SCAN+rVV10, -0.67 in RPBE and -0.52 in rev-vdW-DF2. Back bonds broken: none. New ones: none. A real surface needn't have this form.", "search": "Basin hopping with short anneals, on the learned potentials PET-MAD-XS and PET-MAD-S (1.6), which have no spin, tried 6,438 structures, with the added atoms on the surface, in its bonds and beneath it. The lowest from a search that began on the surface as it was first made was a start and a candidate too. The lowest structures at a lower coverage (repeated at other sites) and with other added elements were also tried here, first on a learned potential. The surface's own atoms could move, but none was added or lost beyond the exchange, which fixes only the net composition. A structure didn't count if a molecule had come off (but for a hydride that hydrogen bonds hold), if two like added atoms had bonded, if one lay among the held atoms, or if it stood over 6 Å above the starting top. DFT calculated 18 of them and relaxed 18, with PET-MAD-S choosing the optimiser's steps. The lowest in this cell needn't be the real surface's form, nor one that it can reach.", "known_errors": "This surface's values haven't been checked against measurements. On elemental metals, r²SCAN+rVV10 overbound 14 measured adatoms by a mean 12% of their bonds (0.41 eV), and RPBE erred by 5%. Against nine measured enthalpies of reactions among main-group gases, the bare electronic energies were off by a mean 2% (0.16 eV) in r²SCAN+rVV10, 8% in RPBE, 5% in rev-vdW-DF2 and 2% in HSE06. Against four of tungsten's fluorides, which also lack spin–orbit coupling, r²SCAN+rVV10 overbound by a mean 7% (0.9 eV). Removal energies haven't been checked against measurements, and aren't etch rates. They can jump by several eV between coverages, with how well the hole heals. Of about 1,600 whose remaining atoms another calculation also reached, a fifth were over 10% lower with the rest in its lowest known form. RPBE's removal energies can be far below the others'. In one test each on Si, TiN and HfO₂, relaxing the slabs in RPBE at its own volume raised them by 1, 5 and 19% (up to 0.65 eV), which closed under a fifth of that difference. A second search, twice as hard and from another seed, ended over 0.05 eV a cell above or below the first in 3 of 78 plain overlayers, and in 33 of 76 rebuilt layers. Those 33 differed by a median 3% of the mean reaction energy (0.04 eV), and four by over 10%. On the same structures and one k-point, VASP differed from our DFT code by a mean 0.7% in both 173 reaction energies (0.01 eV) and 100 removal energies (0.03 eV).", "lowest_structure_in_r²SCAN+rVV10": "The added atoms lie on the surface, and break none of its back bonds.", "reaction_energies_eV (negative is downhill)": [{"reaction": "OH(surface) + HCl(g) → Cl(surface) + H₂O(g)", "mean_from_the_starting_surface": {"r²SCAN+rVV10": -1.08, "RPBE": -1.01, "rev-vdW-DF2": -0.98, "HSE06": -1.1}, "methods_on_its_sign": "they agree", "mean_from_1_to_2_in_the_cell": {"r²SCAN+rVV10": -1.04, "RPBE": -0.98, "rev-vdW-DF2": -0.94, "HSE06": -1.05}}, {"reaction": "OH(surface) + 1/2 Cl₂(g) → Cl(surface) + 1/2 O₂(g) + 1/2 H₂(g)", "mean_from_the_starting_surface": {"r²SCAN+rVV10": 0.44, "RPBE": 0.44, "rev-vdW-DF2": 0.58, "HSE06": 0.54}, "methods_on_its_sign": "they agree"}], "taking_off_an_atom": {"about": "The energy to take one atom of the surface into the gas, alone or with ligands from within 5 Å. PET-MAD-S ranked up to 12 unlike atoms that have enough within that reach, mostly with only their own and the nearest others, and DFT relaxed what the easiest of those left behind. That had no further search, so each value is an upper bound on its reaction's energy in this cell. A lone atom was taken from a modified site. Bonds and moves are net changes, since a like atom can drop into the hole. Only these products were tried.", "from_this_surface": [{"leaves_as": "SrCl₂(g)", "its_unpaired_electrons_in_r²SCAN+rVV10": 0, "energy_eV": {"r²SCAN+rVV10": 4.81, "RPBE": 3.07, "rev-vdW-DF2": 4.43, "HSE06": 3.96}, "methods_on_the_sign": "they agree", "bonds_cut": {"Sr–O": 6, "Sr–Cl": 4}, "net_bonds_gained_by_the_rest": {"Sr–O": 2, "Sr–H": 1}, "its_ligands": "It had none of its 2 ligands, and took 2 from other atoms.", "atoms_tried": 1, "largest_move_of_the_rest_Å": 2.48}]}, "the_modified_layer": {"about": "All in r²SCAN+rVV10, as means over each group. For the surface's own atoms, two numbers are the values before and after the modification. Bonds are judged by distance. A back bond joins two of the starting surface's atoms, other than H and terminal groups, and counts as broken once it's 25% longer or another atom has gone into it. ICOHP (more negative for a stronger covalent bond, and not a bond energy) and the bond order ICOBI come from our DFT code's own, still provisional projection, and compare only between bonds of the same elements. Bader's charges are left out where their basins are in doubt. Löwdin's depend on the projection, and show only trends. An H on an anion can lie near enough to Sr to count as bonded to it, here and in the removals, which is only a contact.", "added_atoms": [{"atoms": "2 Cl, bonded to 2 Sr", "height_over_those_Å": 2.22, "Bader_charge_e": -0.81, "Löwdin_charge_e": -0.69, "Cl–Sr": {"length_Å": 2.965, "ICOHP_eV": -0.98, "ICOBI": 0.15}}], "lowest_and_highest_added_atom_over_the_starting_top_Å": [-0.38, -0.37], "mean_distance_to_the_nearest_like_added_atom_Å": {"Cl": 7.77}, "the_surface's_atoms": [{"atoms": "4 Sr, bonded to 1 Cl of the added atoms", "rise_Å": -0.01, "Bader_charge_e": [1.63, 1.62], "change_of_Löwdin_charge_e": -0.01, "back_bonds_an_atom": {"before": 6.0, "kept": 5.0, "lost_in_the_exchange": 1.0}, "kept_back_bonds": {"to": "O", "length_Å": [2.613, 2.601], "ICOHP_eV": [-0.72, -0.73], "ICOBI": [0.092, 0.093]}}], "broken_back_bonds_in_the_cell": 0}, "levels_eV": {"about": "The edges are the highest filled and lowest empty levels on the mesh, from the vacuum over the top face. The whole slab's are often states of its untreated back, so the upper half's take only levels with a third or more of their weight above about the starting slab's middle, and can jump by 1 eV or more as a level crosses that share. They are a thin slab's, which may be surface states, and aren't the bulk's ionisation energy or electron affinity.", "edges": {"r²SCAN+rVV10": {"before": {"whole_slab": [-4.96, -2.39], "upper_half": [-4.97, -2.39]}, "after": {"whole_slab": [-6.35, -3.79], "upper_half": [-6.35, -3.73]}}, "HSE06": {"before": {"whole_slab": [-5.65, -1.96], "upper_half": [-5.66, -1.96]}, "after": {"whole_slab": [-7.06, -3.38], "upper_half": [-7.06, -3.38]}}}, "rise_of_the_vacuum_level_over_the_held_atoms'_potential": {"r²SCAN+rVV10": 1.41, "RPBE": 1.37, "rev-vdW-DF2": 1.36, "HSE06": 1.43}}, "other_structures": {"others_that_r²SCAN+rVV10_relaxed_to_within_0.01_to_0.2_eV_a_cell": 5, "some_with_other_sites_or_bonds (which needn't be the next lowest)": [{"r²SCAN+rVV10_energy_above_this_one_eV_a_cell": 0.11, "added_atoms": "2 Cl bonded to 2 Sr. Broken bonds of the surface's own: 1. New ones: 2."}]}, "structure": {"about": "Relaxed in r²SCAN+rVV10, in Cartesian Å, and without its 92 deepest atoms.", "cell": [[11.005, 0.0, 0.0], [0.0, 11.005, 0.0], [0.0, 0.0, 32.0]], "added": ["Cl 7.02 9.48 14.52", "Cl 1.51 3.98 14.52"], "others": ["H 1.11 9.91 14.86", "H 6.61 4.40 14.86", "O 1.15 9.87 13.91", "O 6.65 4.37 13.91", "H 2.64 2.86 13.23", "H 8.14 8.37 13.23", "H 5.69 5.32 13.15", "H 0.19 10.82 13.15", "O 3.06 2.45 12.45", "O 8.56 7.95 12.45", "O 5.19 5.81 12.42", "O 10.70 0.30 12.42", "Sr 0.09 8.23 12.34", "Sr 5.59 2.73 12.34", "Sr 8.28 5.42 12.34", "Sr 2.78 10.92 12.34", "Sr 8.21 0.04 12.30", "Sr 2.71 5.54 12.29", "Sr 10.96 2.79 12.29", "Sr 5.46 8.29 12.29", "O 5.34 0.17 12.28", "O 10.84 5.67 12.28", "O 8.43 2.57 12.28", "O 2.93 8.07 12.28"]}, "run_times": ["r²SCAN+rVV10 relaxation of the starting surface in our DFT code, with other functionals' single points, 2 runs (120 atoms): 995 to 2,414 s each on 16 vCPUs (Intel Xeon).", "r²SCAN+rVV10 relaxations of a gas in our DFT code, with other functionals' single points, 6 runs (2 to 3 atoms): 29 to 800 s each on 8 vCPUs (AMD EPYC).", "relaxations with the treatment undone, on the learned potential PET-MAD-S (1.6): 144 s on 16 vCPUs (AMD EPYC).", "HSE06 single points in our DFT code, from r²SCAN+rVV10's states, 2 runs (118 to 120 atoms): 66 to 86 s each on one H100.", "basin hopping on the learned potentials PET-MAD-XS and PET-MAD-S (1.6), 3 runs (118 atoms): 1,264 to 1,489 s each on 16 vCPUs (AMD EPYC, Intel Xeon).", "r²SCAN+rVV10 relaxations of a coverage's candidates in our DFT code, with other functionals' single points (118 atoms): 4,807 s on 16 vCPUs (AMD EPYC).", "relaxations with a learned potential, and not DFT, 3 runs (118 atoms): 1 to 4 s each on one shared H100.", "r²SCAN+rVV10 relaxations of the surfaces that products leave behind, in our DFT code, with other functionals' single points (115 atoms): 649 s on 16 vCPUs (AMD EPYC)."]}